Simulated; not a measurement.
{"material": "amorphous SiO₂/largely crystalline HfO₂ with an oxide layer of Eu, at 3.6×10¹⁴ cations/cm²", "family": "thinner and thicker dipole layers between amorphous silica and largely crystalline hafnia", "design": {"dopant": "Eu", "codopant": null, "share": 50, "cations": 4}, "added_cations_1e14_per_cm2": {"Eu": 3.63}, "method": "Learned potentials made this structure. NEP89 quenched the two films, and PET-MAD relaxed them, and then, with every mass set to 25 u, melted the middle of the stack at 5000 K, held it at 3200 K for 4.5 ps, cooled it to 1400 K in 9 ps and then to 100 K, and relaxed it. r²SCAN in VASP at 420 eV (PAW, Γ point, dipole correction) then relaxed it for up to 12 steps, towards 0.12 eV/Å. Atoms tagged 0 stayed where the potentials put them, and those tagged 2 moved as one body. A threshold shift is the vacuum step of a blank, which is the same stack with a layer of HfO₂, less this stack's. The learned potential is poor for open 4f shells, so it melted Y in place of Eu, and only the DFT relaxation tells the two apart. There Eu is trivalent, with its 4f electrons held in the core, so their levels are left out of the gap. Our DFT code has no PAW file of Eu, Gd or Yb with 4f in the core, so VASP calculated these cells. The undoped ones are our DFT code's. The blank's layer has as many cations as this one. What HSE06 adds to the blank is taken from a blank with eight. No cell was tested for whether bonds still join the silica to the hafnia.", "check_against_measurements": "At this dose the method failed its check. With La, Al and Y, mean shifts from the blank were 0.165 V off, where predicting no shift gives 0.166, though the three came out in the measured order. From the stack with no layer, which wasn't the check's zero, they were 0.05 V off. The measured values were interpolated or scaled from other doses, and the other elements and quantities are unchecked at this one. No measured shift was compared for Eu.", "limits": "There is no silicon channel, gate metal or fixed charge, and the layer was put at the interface by hand. The potentials have no explicit long-range electrostatics. PET-MAD's energies favour large dipoles more than r²SCAN's do, so it probably exaggerates differences between layers. The slab's free faces can set its gap. The melt's height is fixed by an assumed volume for each oxide, which the added thickness mostly repeats.", "note": "This is one small glass. Its step scatters from glass to glass by 0.6 to 1.2 V, depending on the layer, so only the mean of many is a prediction. A state's shares are of its weight inside VASP's PAW spheres, and another division would give other shares.", "zero_of_the_shifts": "The blank only adds HfO₂ to HfO₂, which should shift nothing, yet its vacuum step lies 0.21 ± 0.05 V from that of the stack with no layer, for an unknown cause. So the zero of these shifts is unsure by about that much, and those from the blank were mostly more negative than the measured ones.", "threshold_shift_of_all_cells_V": {"mean": -0.26, "standard_error": 0.078, "cells": 127, "mean_from_the_stack_with_no_layer": -0.049}, "r2SCAN": {"vacuum_step_hafnia_less_silica_eV": -1.912, "slab_gap_eV": 4.08, "highest_filled_state_shares": {"Si": 0.0, "O": 0.95, "Hf": 0.0, "Eu": 0.04}, "lowest_empty_state_shares": {"Si": 0.0, "O": 0.14, "Hf": 0.86, "Eu": 0.0}, "threshold_shift_V": 1.246, "largest_force_left_eV_per_angstrom": 0.18, "dopants": {"Eu": {"effective_coordination_number": 5.09, "oxygen_bond_angstrom": 2.288, "share_of_its_oxygens_on_Si": 0.53, "share_of_its_oxygens_on_Hf": 0.53}}, "Si_O_Si_bridges": 42, "oxygens_on_one_Si": 12, "O_O_bonds": 0}, "structure_from_the_learned_potentials": {"cell_angstrom": [10.5, 10.5, 28.0], "elements": "Si O Si O O O O O O Si O O Si O O O Si O O O Si O O O Si O O O O O Si O Si Si Si Si Si Si O O O O O Si Si O O O Si O O Si O Si Si O O Si O Si O O O O Si O O O O O Si O O O O Hf O O O O Hf O O Hf O Hf Hf O O O O O Hf O Hf O Hf O Hf Hf Hf O Hf O Hf O Hf O Hf O O Hf O O Hf O Hf O O O O O O Hf Hf Hf Hf O O O O Hf O O O O O O O O O Hf O O O Eu O O O Eu Eu O Eu O", "tags": "1101011001111011100000001111101011110001110010010010100110011011100100011222211212221212111121121112121222112221121122111211122112222222111122121111111111", "positions_angstrom": [[7.778, 2.168, 11.937], [7.766, 7.925, 15.083], [9.562, 9.841, 6.51], [8.609, 8.785, 12.623], [8.583, 8.67, 5.902], [1.275, 3.707, 12.241], [8.806, 2.921, 12.921], [3.155, 3.699, 8.065], [9.185, 4.072, 5.805], [2.799, 6.604, 11.016], [1.703, 1.172, 11.908], [0.88, 9.107, 11.954], [6.557, 8.284, 9.558], [2.905, 9.26, 7.797], [4.996, 8.702, 9.319], [5.595, 3.256, 9.778], [3.389, 8.988, 9.299], [1.441, 1.63, 7.5], [7.373, 2.01, 5.984], [2.531, 6.176, 7.515], [7.741, 3.559, 6.436], [5.068, 5.57, 7.794], [2.299, 7.861, 5.574], [6.284, 1.317, 8.256], [2.172, 10.132, 11.702], [1.513, 2.805, 9.82], [1.323, 8.236, 14.427], [3.683, 2.953, 11.541], [4.54, 0.558, 14.803], [8.574, 0.166, 7.526], [8.323, 7.578, 13.643], [7.752, 3.458, 8.091], [7.502, 9.753, 11.93], [6.893, 2.565, 9.126], [5.216, 3.38, 11.358], [5.551, 1.619, 15.392], [7.122, 0.737, 6.999], [2.515, 6.272, 5.897], [0.587, 4.054, 7.52], [2.935, 10.212, 10.261], [6.188, 2.382, 12.234], [3.253, 5.415, 9.96], [2.121, 0.061, 5.596], [1.067, 1.28, 5.931], [7.018, 5.833, 11.561], [4.037, 5.784, 5.42], [10.129, 0.573, 5.597], [2.526, 7.785, 9.943], [3.575, 5.255, 8.349], [0.416, 9.106, 7.021], [5.742, 4.85, 11.786], [7.108, 8.424, 6.6], [7.942, 2.25, 10.324], [5.492, 5.781, 6.234], [1.964, 9.177, 6.471], [7.379, 9.462, 10.334], [6.102, 9.612, 12.62], [1.657, 3.068, 8.237], [7.347, 8.009, 8.16], [2.072, 2.674, 11.351], [6.615, 6.93, 10.436], [6.373, 9.893, 6.441], [3.949, 6.877, 12.049], [1.397, 6.551, 12.008], [0.796, 7.8, 12.96], [0.985, 2.749, 5.222], [1.237, 5.369, 5.349], [8.232, 0.654, 12.335], [6.233, 7.219, 5.968], [6.572, 4.59, 5.908], [0.334, 4.105, 5.919], [8.451, 5.177, 11.399], [0.965, 0.453, 14.789], [2.344, 8.185, 20.957], [0.582, 3.251, 22.772], [4.093, 7.071, 21.244], [5.839, 5.664, 20.758], [5.964, 9.241, 17.052], [2.518, 9.701, 16.813], [7.598, 0.444, 22.709], [5.89, 10.46, 18.686], [4.089, 3.255, 22.771], [0.588, 0.442, 22.715], [4.087, 1.82, 21.246], [9.366, 1.397, 16.957], [0.593, 7.068, 21.251], [9.512, 5.618, 18.588], [7.585, 3.254, 22.768], [6.198, 3.816, 17.905], [9.864, 6.919, 13.471], [7.601, 6.534, 18.961], [10.414, 3.231, 15.294], [9.336, 4.404, 22.345], [3.212, 9.638, 12.842], [5.708, 5.614, 18.619], [2.332, 0.408, 20.761], [9.399, 0.026, 18.581], [0.562, 6.856, 19.171], [7.592, 2.501, 17.281], [2.335, 4.403, 22.346], [2.304, 0.32, 18.576], [5.837, 2.936, 20.951], [4.153, 8.198, 17.179], [4.086, 5.695, 22.712], [0.583, 1.818, 21.244], [4.1, 8.503, 22.772], [7.648, 8.03, 17.152], [9.389, 6.748, 17.01], [5.838, 4.405, 22.34], [7.593, 8.504, 22.77], [5.844, 8.188, 20.949], [2.731, 10.07, 14.782], [0.518, 1.595, 19.045], [9.336, 5.664, 20.765], [2.301, 5.857, 18.663], [5.688, 1.328, 17.117], [9.346, 9.656, 22.341], [9.347, 8.186, 20.957], [3.819, 4.532, 18.399], [9.181, 9.359, 16.888], [5.758, 6.75, 17.029], [0.598, 8.501, 22.778], [7.184, 1.822, 15.254], [4.184, 2.838, 17.504], [0.388, 2.827, 17.172], [7.589, 1.82, 21.239], [5.846, 9.653, 22.341], [0.879, 4.54, 18.104], [2.328, 2.011, 17.204], [5.841, 0.411, 20.758], [7.584, 5.696, 22.718], [7.593, 7.071, 21.245], [4.09, 0.444, 22.714], [2.334, 2.932, 20.96], [9.342, 0.411, 20.754], [2.33, 5.66, 20.762], [0.675, 9.573, 18.602], [7.657, 9.366, 18.903], [4.126, 6.924, 19.121], [7.078, 6.683, 13.012], [0.587, 5.693, 22.722], [2.345, 9.653, 22.346], [7.577, 1.466, 18.997], [9.336, 2.938, 20.952], [3.978, 8.373, 15.21], [9.572, 1.397, 14.509], [2.422, 6.995, 17.081], [4.768, 3.027, 15.583], [4.108, 1.602, 19.135], [4.998, 8.041, 13.394], [10.066, 4.681, 12.78], [8.981, 3.836, 17.814], [0.596, 8.274, 16.679], [4.053, 9.582, 18.774]]}, "structure_after_r2SCAN": {"cell_angstrom": [10.5, 10.5, 28.0], "elements": "Si O Si O O O O O O Si O O Si O O O Si O O O Si O O O Si O O O O O Si O Si Si Si Si Si Si O O O O O Si Si O O O Si O O Si O Si Si O O Si O Si O O O O Si O O O O O Si O O O O Hf O O O O Hf O O Hf O Hf Hf O O O O O Hf O Hf O Hf O Hf Hf Hf O Hf O Hf O Hf O Hf O O Hf O O Hf O Hf O O O O O O Hf Hf Hf Hf O O O O Hf O O O O O O O O O Hf O O O Eu O O O Eu Eu O Eu O", "tags": "1101011001111011100000001111101011110001110010010010100110011011100100011222211212221212111121121112121222112221121122111211122112222222111122121111111111", "positions_angstrom": [[7.78, 2.206, 11.92], [7.673, 8.348, 14.904], [9.562, 9.841, 6.51], [8.54, 8.77, 12.342], [8.583, 8.67, 5.902], [1.347, 3.851, 12.215], [8.886, 2.923, 12.833], [3.155, 3.699, 8.065], [9.185, 4.072, 5.805], [2.755, 6.627, 11.022], [1.766, 1.278, 11.938], [0.868, 9.239, 11.84], [6.564, 8.363, 9.54], [2.905, 9.26, 7.797], [4.994, 8.712, 9.285], [5.623, 3.309, 9.769], [3.402, 9.032, 9.289], [1.441, 1.63, 7.5], [7.373, 2.01, 5.984], [2.531, 6.176, 7.515], [7.741, 3.559, 6.436], [5.068, 5.57, 7.794], [2.299, 7.861, 5.574], [6.284, 1.317, 8.256], [2.174, 10.239, 11.605], [1.527, 2.827, 9.825], [1.439, 8.38, 14.265], [3.716, 3.051, 11.528], [4.451, 1.144, 14.57], [8.574, 0.166, 7.526], [8.308, 7.749, 13.561], [7.752, 3.458, 8.091], [7.4, 9.808, 11.83], [6.89, 2.566, 9.116], [5.238, 3.495, 11.336], [5.421, 2.21, 15.232], [7.122, 0.737, 6.999], [2.515, 6.272, 5.897], [0.587, 4.054, 7.52], [2.931, 10.315, 10.17], [6.216, 2.54, 12.246], [3.234, 5.458, 9.951], [2.121, 0.061, 5.596], [1.067, 1.28, 5.931], [7.078, 5.912, 11.578], [4.037, 5.784, 5.42], [10.129, 0.573, 5.597], [2.561, 7.853, 9.992], [3.575, 5.255, 8.349], [0.416, 9.106, 7.021], [5.753, 4.979, 11.729], [7.108, 8.424, 6.6], [7.926, 2.193, 10.31], [5.492, 5.781, 6.234], [1.964, 9.177, 6.471], [7.297, 9.659, 10.218], [6.008, 9.51, 12.498], [1.657, 3.068, 8.237], [7.347, 8.009, 8.16], [2.109, 2.78, 11.346], [6.701, 7.09, 10.527], [6.373, 9.893, 6.441], [3.834, 6.826, 12.149], [1.302, 6.646, 11.938], [0.8, 7.94, 12.864], [0.985, 2.749, 5.222], [1.237, 5.369, 5.349], [8.057, 0.678, 12.432], [6.233, 7.219, 5.968], [6.572, 4.59, 5.908], [0.334, 4.105, 5.919], [8.494, 5.233, 11.424], [0.806, 0.399, 14.826], [2.202, 8.757, 20.77], [0.439, 3.824, 22.585], [3.951, 7.643, 21.057], [5.696, 6.237, 20.571], [5.826, 9.835, 16.933], [2.59, 10.345, 16.672], [7.455, 1.017, 22.522], [5.767, 11.066, 18.527], [3.947, 3.828, 22.584], [0.445, 1.015, 22.528], [3.945, 2.392, 21.059], [9.212, 2.028, 16.888], [0.451, 7.641, 21.064], [9.369, 6.25, 18.402], [7.443, 3.826, 22.581], [6.031, 4.391, 17.78], [9.864, 7.151, 13.518], [7.45, 7.127, 18.793], [10.391, 3.562, 15.116], [9.193, 4.976, 22.158], [3.233, 9.766, 12.731], [5.562, 6.204, 18.434], [2.189, 0.98, 20.573], [9.247, 0.619, 18.407], [0.412, 7.428, 19.03], [7.436, 3.124, 17.14], [2.193, 4.975, 22.158], [2.198, 0.916, 18.388], [5.695, 3.508, 20.763], [4.016, 8.816, 17.135], [3.943, 6.267, 22.525], [0.441, 2.39, 21.056], [3.957, 9.076, 22.585], [7.505, 8.634, 16.971], [9.25, 7.44, 16.889], [5.696, 4.977, 22.152], [7.45, 9.076, 22.583], [5.701, 8.76, 20.762], [2.816, 10.454, 14.567], [0.386, 2.208, 18.891], [9.194, 6.236, 20.578], [2.138, 6.474, 18.476], [5.512, 1.913, 16.951], [9.204, 10.228, 22.154], [9.204, 8.758, 20.77], [3.662, 5.188, 18.094], [8.928, 10.075, 16.59], [5.647, 7.334, 16.849], [0.456, 9.073, 22.591], [7.056, 2.434, 15.164], [4.026, 3.442, 17.32], [0.248, 3.426, 17.049], [7.446, 2.392, 21.052], [5.704, 10.225, 22.154], [0.721, 5.196, 17.842], [2.174, 2.612, 17.057], [5.698, 0.984, 20.571], [7.442, 6.269, 22.53], [7.451, 7.643, 21.058], [3.948, 1.017, 22.527], [2.192, 3.504, 20.773], [9.199, 0.983, 20.567], [2.187, 6.232, 20.575], [0.533, 10.222, 18.325], [7.556, 9.958, 18.727], [4.001, 7.51, 18.954], [7.141, 6.662, 13.103], [0.445, 6.265, 22.535], [2.202, 10.226, 22.159], [7.417, 2.068, 18.84], [9.193, 3.51, 20.765], [3.959, 8.912, 15.146], [9.428, 1.501, 14.581], [2.276, 7.69, 16.99], [4.615, 3.612, 15.411], [3.962, 2.225, 18.957], [4.999, 7.953, 13.498], [10.124, 4.772, 12.924], [8.828, 4.48, 17.576], [0.474, 9.0, 16.289], [3.948, 10.192, 18.715]]}, "run_times": ["melt and quench of 2 cells with the learned potential PET-MAD, 64 runs (154 atoms): 1,886 to 5,614 s each on 4 vCPUs (AMD EPYC, Intel Xeon).", "r²SCAN relaxation in VASP, 127 runs (154 atoms): 874 to 3,984 s each on 16 vCPUs (AMD EPYC, Intel Xeon).", "HSE06 single point in VASP, 4 runs (154 atoms): 1,485 to 1,872 s each on 16 vCPUs (AMD EPYC, Intel Xeon)."]}